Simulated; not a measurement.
{"step": "NiCp2* → Ni(Cp)* + (Cp)*", "covered_by": "CH3*, 10 in the cell, or 6.4 a nm²", "abbreviations": {"Cp": "cyclopentadienyl, C5H5"}, "face": "δ-Ni₂Si(100)", "about": "Part of a network of reactions for the thermal atomic layer deposition of Ni2Si on itself. The slab was cut from the crystal at rev-vdW-DF2's lattice (a = 5.016, b = 3.715, c = 7.040 Å), and is 6.9 Å thick, with its lowest 44% of atoms held and Ni outermost. In rev-vdW-DF2 it had the lowest surface energy, by only 1 to 3%, of 57 endings of 9 low-index faces that aren't polar, each in its smallest cell, at chemical potentials midway between those of the film's equilibria with its two neighbouring solids. In rev-vdW-DF2's tests of this slab with Cl, CO and an adatom, a finer k-mesh than the energies' moved an energy of adsorption by up to 0.007 eV (0.5%), a wider cell (where the site was the same) by 0.009 eV (0.7%), and more held layers by 0.07 eV (5.0%), where the percentages are of those energies' mean size. The film is taken to be this form of the crystal, though it may grow in another, or be amorphous.", "method": "Plane-wave PAW DFT in our DFT code. rev-vdW-DF2 made the structures and vibrations, from starts that learned potentials proposed, and r²SCAN+rVV10, optB88-vdW and RPBE are single points on those structures. optB88-vdW is close kin to rev-vdW-DF2, so their agreement shows little. RPBE has no dispersion, so it binds large fragments too weakly, to the slab and to each other. A star marks what is adsorbed. Energies are electronic, with no zero-point energy unless they say so. PET-MAD ran with D3 dispersion. The slab is Ni72Si36, with its lowest 48 atoms held, in a cell of 1.57 nm² by 27.5 Å, with a dipole correction. Its k-mesh is 2×2 shifted for structures and 2×2 shifted for energies, which are extrapolated from a Gaussian smearing of 0.2 eV. Each energy had a search for lower electronic states. rev-vdW-DF2's also tested for a magnet, and the other methods have spin only where it found one. In a bond or a structure the slab's atoms are marked (s) and the layer's (l), and z is from the slab's highest atom under the layer alone. Atoms count as bonded within 1.22 times the sum of their covalent radii plus 0.1 Å, and hollows of different stacking aren't told apart. Wavenumbers are with the slab held still, so by the reduced mass the stretch of a bond to one of its atoms is too low, by up to about half where that atom is much the lighter. The layer is held still too, so the stretch of a heavy atom's bond to one of its light atoms can be several times too low. The layer's copies are spectators, and whatever the equation names is added to them. Every structure has that same count, which stay whole on the slab but are arranged anew, and its energy is taken against the layer alone, as its own search arranged it, which needn't be the lowest way. What is added can squeeze the spectators into the rest of a small cell, which can cost more than on a wide face at this coverage. Only a metal atom that is added, bare or in a complex, may bond to spectators, and not if one of its ligands is their like. Any other bond to one counts as another species, and so as another step. Whether such a layer would form, or last at a process's temperature, isn't tested here. Each reactant and product is at its lowest found, in a cell of its own with the whole layer. But NiCp2* was sought by landing the free molecule, so a lower form may lie behind a barrier. A path may pass through such a form, and the values still count from the given one.", "the_layer_alone_in_rev-vdW-DF2": {"copies_by_their_bonds": {"C to 1 Ni and 1 Si": 4, "C to 1 Ni and 1 Si; H to 1 Ni": 2, "C to 1 Ni": 2, "C to 2 Ni; H to 1 Ni": 2}}, "search": "The learned potential PET-MAD began 32 scans, tried tops in 160 further arrangements of the spectators, and refined the lowest. DFT tried 2 of its lowest paths, and a lower one may exist. Moves between sites, of the spectators too, are taken to be faster than the step.", "known_errors": ["Against 15 barriers of small molecules on Ru, Rh, Ir and NiAl, derived from measurements (three are those of functionals that match molecular beams, one of them RPBE), the mean absolute error was 0.41 eV (46% of the mean size) in rev-vdW-DF2, 0.50 (55%) in r²SCAN+rVV10, 0.35 (39%) in optB88-vdW and 0.16 (18%) in RPBE. On average rev-vdW-DF2 put the 7 from the gas 0.56 eV (77%) too low, the 5 splittings on the surface 0.29 eV (31%) too low and the 3 recombinations 0.28 eV (22%) too high. In rev-vdW-DF2, 29 differences between them of over 0.2 eV (0.87 on average) were 58% off, and 86% had the right sign. So rev-vdW-DF2 missed our pass mark (0.2 eV and 25%, with differences under 50% off and 85% right in sign). RPBE met it. Trends between faces are barely tested. No measured case had a halogen, a precursor or a large ligand, or was on Mo or a silicide.", "In all 26 whole reactions that were checked against tabulated enthalpies (of metal halides, carbonyls and RuO₄), all four methods put the way from the gaseous precursor to the film too far uphill, by a mean 1.6 to 1.9 eV a molecule (47% to 57% of the mean size). Their spread doesn't show this error, and how it's shared among the steps is unknown.", "That check is of clean faces. Among spectators only two values were checked, water's binding among O on Ru and CO's barrier to burning among O on Rh (with 0.44 of a layer, against the measured 0.5), and the mean absolute error was 0.18 eV (20% of the mean size) in rev-vdW-DF2, 0.33 (37%) in r²SCAN+rVV10, 0.18 (21%) in optB88-vdW and 0.27 (30%) in RPBE. These are too few for a pass.", "A lower arrangement may exist. A fragment that is no step's reactant has seldom had such a start.", "Of 161 random states and tops on covered faces, a search twice as long from another seed found one lower by over 0.1 eV for 29 (18%), by 1.12 eV at most, and only a higher one for 25. It found one for 1 of the 2 that had none.", "In 14 random cases with no spin in the narrower cells, VASP's r²SCAN+rVV10 gave the saddles' heights over their two ends within 0.008 eV of this program's on average (1.0% of their mean size), and 0.04 eV at worst."], "outcome": "The top is a saddle that was converged on DFT's forces, with a negative curvature along its mode. DFT relaxations from its two sides gave the structures before and after it. Those could stop at 0.05 eV/Å, so either may be a shelf and no true minimum. It's the highest point of a path of several stages, not all of which DFT followed.", "top_above_the_reactants_eV": {"covered": {"r²SCAN+rVV10": 1.49, "optB88-vdW": 1.54, "RPBE": 1.96}, "clean": {"rev-vdW-DF2": 0.64, "r²SCAN+rVV10": 0.71, "optB88-vdW": 0.72, "RPBE": 1.12}}, "top_above_the_free_molecule_eV": {"covered": {"r²SCAN+rVV10": 0.78, "optB88-vdW": 0.49, "RPBE": 2.52, "signs": "agree"}, "clean": {"rev-vdW-DF2": -1.1, "r²SCAN+rVV10": -0.89, "optB88-vdW": -0.96, "RPBE": 0.7}}, "rates": {"about": "By transition-state theory, at kT/h over the highest in free energy of the top and the two sides, with no tunnelling, diffusion or count of equivalent paths. Where two fragments meet, a constant is per site, and is to be multiplied by both coverages. The adsorbate's atoms vibrate harmonically on a rigid slab, with imaginary modes and those under 50 cm⁻¹ raised to that, which understates the entropy of what is loosely bound. They leave out the layer's own vibrations and the entropy of its arrangements. The products apart have no energy here, so no rise to them is counted.", "°C": [200, 300, 400], "forward": {"rev-vdW-DF2_zero_point_change_to_the_top_eV": -0.04, "rev-vdW-DF2_prefactor_over_the_top_at_300_°C_per_s": "6.4e+12", "log10_rate_constant_per_s": {"rev-vdW-DF2": [-4.6, -1.5, 0.6], "r²SCAN+rVV10": [-2.7, 0.1, 2.0], "optB88-vdW": [-3.2, -0.4, 1.6], "RPBE": [-7.6, -4.0, -1.5], "range": [4.9, 4.1, 3.5], "range_without_RPBE": [1.9, 1.6, 1.4]}}, "from_the_gas": {"about": "Of an ideal gas that is trapped at every collision, and then either leaves or takes this step, on 15 sites a nm². It assumes a free way to where the path begins, which may be a ready hole in the layer, so the real chance may be orders of magnitude lower.", "collisions_per_site_and_s_at_10_Pa": [5900.0, 5300.0, 4900.0], "log10_chance_per_collision_if_the_way_in_is_free": {"rev-vdW-DF2": [-13.7, -12.2, -11.1], "r²SCAN+rVV10": [-14.1, -12.5, -11.4], "optB88-vdW": [-11.1, -10.0, -9.2], "RPBE": [-32.7, -27.9, -24.4], "range": [21.6, 17.9, 15.2], "range_without_RPBE": [3.0, 2.5, 2.2]}}}, "in_rev-vdW-DF2": {"apart": {"NiCp2*": "C to 1 Ni (×2)"}, "along_the_path": {"before": {"eV_against_the_top_on_the_structures_mesh": -0.28, "parting_Ni1–C20_Å": 1.89, "bonded": "C to 1 Ni (×4)"}, "top": {"eV_against_the_top_on_the_structures_mesh": 0.0, "parting_Ni1–C20_Å": 2.55, "bonded": "C to 1 Ni (×5); Ni to a spectator's C"}, "after": {"eV_against_the_top_on_the_structures_mesh": -0.27, "parting_Ni1–C20_Å": 3.69, "bonded": "C to 1 Ni (×5); Ni to a spectator's C; Ni to a spectator's H (×2)"}}, "at_the_top": {"bonds_to_the_slab_Å": {"C12–Ni(s)": [2.17], "C14–Ni(s)": [2.18], "C16–Ni(s)": [2.18], "C18–Ni(s)": [2.17], "C20–Ni(s)": [2.17]}, "own_bonds_Å": {"Ni1–C2": 2.14, "Ni1–C4": 2.13, "C2–C4": 1.42, "Ni1–C6": 2.1, "C4–C6": 1.43, "Ni1–C8": 2.13, "C6–C8": 1.44, "Ni1–C10": 2.14, "C2–C10": 1.44, "C8–C10": 1.42, "C12–C14": 1.42, "C14–C16": 1.43, "C16–C18": 1.42, "C12–C20": 1.43, "C18–C20": 1.43}, "bader_charge_e": 0.05, "bader_charges_e": {"Ni1": 0.56, "C2": -0.11, "C4": -0.11, "C6": -0.12, "C8": -0.11, "C10": -0.11, "C12": -0.09, "C14": -0.1, "C16": -0.1, "C18": -0.09, "C20": -0.15}, "work_function_eV": {"the_layer_alone": 4.21, "with_it": 4.21}, "moment_of_the_cell_μB": 1.27, "wavenumbers_cm-1": "54i 32 45 70 77 96 126 130 152 207 213 228 253 256 324 536 546 555 572 750 761 762 771 787 791 802 803 810 818 859 862 870 883 934 982 997 1008 1029 1033 1044 1051 1104 1110 1228 1242 1309 1313 1315 1318 1394 1399 1399 1411 2923 3125 3127 3135 3137 3143 3146 3152 3196 3197", "to_the_nearest_spectators_Å": ["Ni1–C(l) 2.26", "H19–H(l) 2.04", "H13–H(l) 2.05"], "structure_Å": "Ni1 0.00 0.00 3.18; C2 -0.11 -1.23 4.92; H3 -0.13 -2.32 4.91; C4 1.05 -0.41 4.99; H5 2.08 -0.75 5.07; C6 0.61 0.96 4.95; H7 1.26 1.83 4.98; C8 -0.82 0.98 4.88; H9 -1.45 1.86 4.86; C10 -1.27 -0.37 4.86; H11 -2.30 -0.71 4.79; C12 2.68 1.94 2.07; H13 3.38 1.11 2.03; C14 3.01 3.30 2.27; H15 4.02 3.69 2.42; C16 1.81 4.06 2.27; H17 1.73 5.14 2.41; C18 0.72 3.17 2.06; H19 -0.32 3.46 2.02; C20 1.25 1.85 1.95; H21 0.69 0.96 1.62; Ni(s) 2.03 3.07 0.34; C(l) -0.69 -1.23 1.41; H(l) -1.75 2.06 1.57; H(l) 2.73 -0.77 1.57"}}, "notes": ["On the clean face, the saddle's mode hardly changes the reacting Ni–C distance, so it's mainly another motion, such as a turn, a slide or an approach to the slab.", "In RPBE the reactant lies above the free molecule at this structure, so barriers and rates from that state mean little there."], "run_times": ["a search for a fragment's layers with the learned potential PET-MAD (204 atoms): 10,925 s on 16 vCPUs (AMD EPYC).", "anneals by molecular dynamics, and relaxations with a learned potential, and not DFT (148 atoms): 124 s on one shared H100.", "relaxations with a learned potential, and not DFT (148 atoms): 2 s on one shared H100.", "rev-vdW-DF2 relaxation of a slab in our DFT code, 4 runs (148 atoms): 170 to 242 s each on 16 vCPUs (AMD EPYC, Intel Xeon).", "rev-vdW-DF2 single point on a slab in our DFT code, with a search for lower electronic states, 4 runs (148 to 169 atoms): 84 to 633 s each on 16 vCPUs (AMD EPYC).", "a search for a fragment's poses with the learned potential PET-MAD (129 atoms): 1,691 s on 16 vCPUs (AMD EPYC).", "a search for a step's saddles with the learned potential PET-MAD, 2 runs (129 to 169 atoms): 4,909 to 7,314 s each on 16 vCPUs (AMD EPYC).", "a search for a fragment's poses among spectators with the learned potential PET-MAD (169 atoms): 984 s on 16 vCPUs (AMD EPYC).", "rev-vdW-DF2 search for a saddle and its ends in our DFT code, with the learned potential PET-MAD choosing the steps (169 atoms): 6,028 s on 16 vCPUs (AMD EPYC).", "r²SCAN+rVV10 single point on a slab in our DFT code, with a search for lower electronic states, 2 runs (148 to 169 atoms): 352 to 1,324 s each on 16 vCPUs (AMD EPYC).", "optB88-vdW single point on a slab in our DFT code, with a search for lower electronic states, 2 runs (148 to 169 atoms): 74 to 436 s each on 16 vCPUs (AMD EPYC).", "RPBE single point on a slab in our DFT code, with a search for lower electronic states, 2 runs (148 to 169 atoms): 87 to 332 s each on 16 vCPUs (AMD EPYC).", "rev-vdW-DF2 force constants of an adsorbate by finite differences in our DFT code, 4 runs (169 atoms): 1,745 to 2,622 s each on 16 vCPUs (AMD EPYC, Intel Xeon)."]}